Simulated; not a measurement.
{"series": "Planar faults in wurtzite SiC", "what_changes": "the fault or slip", "about": "These values are gathered from the members' own records, and the series may have further members that aren't given here. A pair of members is compared in the methods that have both. The methods disagree on it if two put it in opposite orders, each by more than any stated margin, and it's otherwise too close to tell if one is within that margin. Signs are counted likewise. A percentage is null where the mean size is within the margin. Agreement between methods doesn't show that they're right.", "quantities": [{"quantity": "the fault's energy, in mJ/m²", "methods_and_checks": [{"for": ["I1 stacking fault on (0 0 0 1)", "I2 stacking fault on (0 0 0 1)", "I3 (T2) stacking fault on (0 0 0 1)", "extrinsic stacking fault on (0 0 0 1)", "inclusion of four cubically stacked layers on (0 0 0 1)"], "about": "r²SCAN relaxed a member in our DFT code, with plane waves and PAW, and any other functional is a single point on that structure, scaled to its own volume but for HSE06 and TASK. Against measured intrinsic, I2 and single Shockley faults in 20 semiconductors, the median error was 10% (6 mJ/m²) in r²SCAN, 11% in HSE06, 18% in PBEsol and 29% in LDA. r²SCAN missed by a factor of 1.7 to 4.6 in ZnO, where it was low, and in GaN, InN, BeO, ZnS and ZnSe, where it was high. Other stackings' energies weren't checked."}, {"for": ["inversion domain boundary of Holt's type on (1 0 -1 0)", "inversion domain boundary of the type IDB* on (1 0 -1 0)", "inversion domain boundary of the type IDB* on (1 1 -2 0)", "prismatic stacking fault on (1 1 -2 0), with a shift of 1/2[1 -1 0 1]"], "about": "r²SCAN relaxed a member in our DFT code, with plane waves and PAW, and any other functional is a single point on that structure, scaled to its own volume but for HSE06 and TASK. Boundaries of this sort haven't been checked against measurements."}], "members": [{"member": "I1 stacking fault on (0 0 0 1)", "r2SCAN": -29.1, "HSE06": -22.8, "PBEsol": -24.6, "LDA": -26.2, "r2SCAN in VASP": -29.4}, {"member": "I2 stacking fault on (0 0 0 1)", "r2SCAN": -43.8, "HSE06": -31.6, "PBEsol": -32.6, "LDA": -35.4}, {"member": "I3 (T2) stacking fault on (0 0 0 1)", "r2SCAN": -58.8, "HSE06": -46.3, "PBEsol": -50.0, "LDA": -53.3}, {"member": "extrinsic stacking fault on (0 0 0 1)", "r2SCAN": -56.9, "HSE06": -39.0, "PBEsol": -38.3, "LDA": -42.3}, {"member": "inclusion of four cubically stacked layers on (0 0 0 1)", "r2SCAN": -69.9, "HSE06": -46.2, "PBEsol": -43.8, "LDA": -49.0}, {"member": "inversion domain boundary of Holt's type on (1 0 -1 0)", "r2SCAN": 2114.0, "HSE06": 2038.0, "PBEsol": 1869.0, "LDA": 1928.0}, {"member": "inversion domain boundary of the type IDB* on (1 0 -1 0)", "r2SCAN": 466.0, "HSE06": 473.0, "PBEsol": 478.0, "LDA": 496.0}, {"member": "inversion domain boundary of the type IDB* on (1 1 -2 0)", "r2SCAN": 530.0, "HSE06": 540.0, "PBEsol": 545.0, "LDA": 564.0}, {"member": "prismatic stacking fault on (1 1 -2 0), with a shift of 1/2[1 -1 0 1]", "r2SCAN": 1430.0, "HSE06": 1405.0, "PBEsol": 1358.0, "LDA": 1419.0}], "agreement": {"margin": 2.0, "all methods": {"on_each_member's_sign": {"agree": 9, "disagree": 0}, "on_each_pair's_order": {"agree": 34, "disagree": 1, "too_close_to_tell": 1}}, "HSE06 against r2SCAN": {"on_each_member's_sign": {"agree": 9, "disagree": 0}, "on_each_pair's_order": {"agree": 34, "disagree": 0, "too_close_to_tell": 2}, "mean_difference": -1.27, "mean_absolute_difference_as_percent_of_the_mean_size": 4.0, "mean_absolute_difference_in_changes_between_members_as_percent_of_their_mean_size": 3.7}, "PBEsol against r2SCAN": {"on_each_member's_sign": {"agree": 9, "disagree": 0}, "on_each_pair's_order": {"agree": 34, "disagree": 1, "too_close_to_tell": 1}, "mean_difference": -24.5, "mean_absolute_difference_as_percent_of_the_mean_size": 8.6, "mean_absolute_difference_in_changes_between_members_as_percent_of_their_mean_size": 9.3}, "LDA against r2SCAN": {"on_each_member's_sign": {"agree": 9, "disagree": 0}, "on_each_pair's_order": {"agree": 34, "disagree": 1, "too_close_to_tell": 1}, "mean_difference": -8.97, "mean_absolute_difference_as_percent_of_the_mean_size": 6.5, "mean_absolute_difference_in_changes_between_members_as_percent_of_their_mean_size": 7.0}}}, {"quantity": "the narrowing of the gap in the repeated cell, in eV", "methods_and_checks": ["Repeating the fault confines an edge that it doesn't bind, which lessens a narrowing or makes it negative. A lone fault has no such part. r²SCAN relaxed a member in our DFT code, with plane waves and PAW, and any other functional is a single point on that structure, scaled to its own volume but for HSE06 and TASK. Against 12 measured falls of an exciton's energy at stacking faults, HSE06's narrowing had a median error of 23% (0.03 eV). It was within 15% for six of seven faults in 4H-SiC and 78% too large for the (4,1) fault, and 31 to 52% too small in GaN, ZnO and GaAs. Other boundaries' levels weren't checked. Cells half as long again moved five narrowings by 0.02 eV (14%) on average, and more than doubled 3C-SiC's, which is polar."], "members": [{"member": "I1 stacking fault on (0 0 0 1)", "HSE06": -0.04, "r2SCAN": -0.037, "TASK": -0.036}, {"member": "I2 stacking fault on (0 0 0 1)", "HSE06": 0.324, "r2SCAN": 0.334, "TASK": 0.393}, {"member": "I3 (T2) stacking fault on (0 0 0 1)", "HSE06": -0.01, "r2SCAN": -0.006, "TASK": 0.0}, {"member": "extrinsic stacking fault on (0 0 0 1)", "HSE06": 0.593, "r2SCAN": 0.596, "TASK": 0.688}, {"member": "inclusion of four cubically stacked layers on (0 0 0 1)", "HSE06": 0.774, "r2SCAN": 0.774, "TASK": 0.888}, {"member": "inversion domain boundary of Holt's type on (1 0 -1 0)", "HSE06": 0.664, "r2SCAN": 0.655, "TASK": 0.76}, {"member": "inversion domain boundary of the type IDB* on (1 0 -1 0)", "HSE06": -0.006, "r2SCAN": -0.006, "TASK": -0.011}, {"member": "inversion domain boundary of the type IDB* on (1 1 -2 0)", "HSE06": -0.02, "r2SCAN": -0.018, "TASK": -0.022}, {"member": "prismatic stacking fault on (1 1 -2 0), with a shift of 1/2[1 -1 0 1]", "HSE06": 0.08, "r2SCAN": 0.098, "TASK": 0.092}], "agreement": {"margin": 0.01, "all methods": {"on_each_member's_sign": {"agree": 7, "disagree": 0, "too_close_to_tell": 2}, "on_each_pair's_order": {"agree": 34, "disagree": 0, "too_close_to_tell": 2}}, "r2SCAN against HSE06": {"on_each_member's_sign": {"agree": 7, "disagree": 0, "too_close_to_tell": 2}, "on_each_pair's_order": {"agree": 34, "disagree": 0, "too_close_to_tell": 2}, "mean_difference": 0.00344, "mean_absolute_difference_as_percent_of_the_mean_size": 2.0, "mean_absolute_difference_in_changes_between_members_as_percent_of_their_mean_size": 2.1}, "TASK against HSE06": {"on_each_member's_sign": {"agree": 7, "disagree": 0, "too_close_to_tell": 2}, "on_each_pair's_order": {"agree": 34, "disagree": 0, "too_close_to_tell": 2}, "mean_difference": 0.0437, "mean_absolute_difference_as_percent_of_the_mean_size": 16.2, "mean_absolute_difference_in_changes_between_members_as_percent_of_their_mean_size": 14.8}}}]}